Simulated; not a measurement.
{"formula": "Zr2Be2Zn", "space_group": "Cmmm", "property": "Bader charges", "method": {"name": "r²SCAN, with Bader's analysis of the density", "program": "our DFT code", "known_error": "In our tests on over 100 crystals, our DFT code's and VASP's mean charges of an element differed by 0.01 e in the median, and by about 0.3 e at most, in perchlorates, where our DFT code's match a calculation with all the electrons."}, "notes": ["A Bader charge is not an oxidation state: in a salt it's usually smaller, and in an alloy it also counts how the atoms share the space.", "Our own script averages the atoms' charges, and gives any maximum of the density on a bond between two like atoms of a non-metal or metalloid to those atoms.", "Electrons between the atoms, as in an electride, count as an atom's unless the density has a maximum there."], "caution": "Some of these results are doubtful; see the notes after them.", "values": {"mean_charges_e": {"Zr": 1.18, "Be": null, "Zn": -1.15}, "mean_basin_volumes_Å3": {"Zr": 16.2, "Be": 8.7, "Zn": 21.1}, "electrons_outside_the_atoms_per_formula_unit": null}, "structure": {"cell": {"a": 3.774, "b": 12.43, "c": 3.297}, "sites": [["Zr", "4i", 0, 0.1298, 0], ["Be", "4j", 0, 0.296, 0.5], ["Zn", "2c", 0.5, 0, 0.5]], "relaxed_in": "r²SCAN", "starting_structure": "a calculated one from the Alexandria database"}, "ground_state": {"method": "r²SCAN", "program": "our DFT code", "energy_above_hull_meV_per_atom": 0, "magnetic_order": "none"}, "notes_on_the_results": {"notes": ["The density has maxima away from the nuclei, whose 1.55 electrons per formula unit belong to no atom.", "Some are so faint that a small change of the density could remove them. Be has +0.16 e with them and about −0.61 without, so its charge is not settled.", "The basins leave out 8% of the cell, where the density is under 0.001 electrons per bohr³ or belongs to no atom."]}, "run_times": {"this_property": ["Our DFT code, r²SCAN single point with Bader charges (5 atoms, 1,188 k-points): 39 s on 4 vCPUs (Intel Xeon)."]}}